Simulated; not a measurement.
{"formula": "TiO2", "space_group": "I4_1/amd", "property": "a dopant's or impurity's charge states, levels and formation energy", "of": {"defect": "Cr on Ti's site"}, "series": ["Guests on Ti's site in TiO2 (I4_1/amd)", "Cr on Ti's site in different crystals"], "results": {"r²SCAN": {"method": {"name": "r²SCAN supercell at one k-point, searched from several starting structures in PBEsol, corrected for its size, and set against HSE06's band edges, with the energies of the states that are stable or nearly so from a larger supercell of 144 atoms", "program": "VASP 6.6.1 for the supercells and the alignment of the band edges, and our DFT code for the host's permittivities, gap in HSE06 and competing phases, with our own scripts for the search, the relaxations and the size correction", "known_error": "As it's run here, against 45 measured levels of 3d metals on a site (19 in Si or Ge), this method was 0.21 eV off on average, or 17% of the gap (101% at worst), and mostly too high, where guessing mid-gap is 24% off. Any that it didn't find in the gap (8) count as at its edge. That missed our pass mark, since it often mistook the change from one guest to another. As it's run here, 30 levels of 3d metals were 0.19 eV from measured ones on average, or 22% of their mean depth, and mostly too high. Any that it didn't find in the gap (1) count as at its edge. The tests of the method as it's run here weren't blind: the calculation, and our rules for which values count, were refined after results on those cases had been seen, though nothing was fitted to them. With earlier builds and no larger supercell, a blind test passed our mark on 28 levels of Ti to Cu, nearly all in tetrahedral semiconductors, whose depths were 0.18 eV from measured ones on average (21% of the mean depth), though both in gaps of over 3.5 eV were 0.8 eV too high. Formation energies were checked only for 8 interstitial 3d metals in Si, and were 0.43 eV (16%) from measured ones on average, and mostly too low.", "formation_energies": "They are VASP's, all raised by 0.12 eV, which is our DFT code's difference from it on single points at a charge of 0, each with its own elements. That is because VASP's PAW files here are lighter."}, "values": {"host_band_gap_in_HSE06_eV": 3.63, "stable_charges": [2, 1, 0, -1], "further_charges_may_be_stable": true, "transition_levels": [{"charges": "+2/+1", "above_valence_band_eV": 1.15, "below_conduction_band_eV": 2.48}, {"charges": "+1/0", "above_valence_band_eV": 1.57, "below_conduction_band_eV": 2.06}, {"charges": "0/-1", "above_valence_band_eV": 2.1, "below_conduction_band_eV": 1.53}], "formation_energy_with_fermi_level_at_valence_band_top_eV": {"+2": -1.99, "+1": -0.84, "0": 0.73, "-1": 2.83}, "formation_energy_with_fermi_level_in_mid_gap_eV": null, "growth_for_these_energies": {"favours_the_defect": "most", "chemical_potentials_from_elements_at_0_K_eV": {"Cr": -4.49, "Ti": -7.8}, "in_equilibrium_with": ["O₂ gas at 1000 K and 1 bar", "solid Cr₂O₃ from the Materials Project"]}, "unpaired_electrons": {"+2": 0, "+1": 1, "0": 2, "-1": 3}}, "bader_charges": {"method": "Bader's partition of r²SCAN's density in our DFT code, on VASP's structures and spins, in units of e. They are usually much smaller than formal charges.", "by_the_cell's_charge": {"+3": {"guest": 2.31, "atom_that_it_replaces": 2.37, "nearest_neighbours": [{"element": "O", "count": 5, "mean_charge": -0.98, "in_the_perfect_crystal": -1.19}]}, "+2": {"guest": 2.32, "atom_that_it_replaces": 2.37, "nearest_neighbours": [{"element": "O", "count": 6, "mean_charge": -1.03, "in_the_perfect_crystal": -1.19}]}, "+1": {"guest": 2.23, "atom_that_it_replaces": 2.37, "nearest_neighbours": [{"element": "O", "count": 6, "mean_charge": -1.09, "in_the_perfect_crystal": -1.19}]}, "0": {"guest": 2.12, "atom_that_it_replaces": 2.37, "nearest_neighbours": [{"element": "O", "count": 6, "mean_charge": -1.14, "in_the_perfect_crystal": -1.19}]}, "−1": {"guest": 1.91, "atom_that_it_replaces": 2.37, "nearest_neighbours": [{"element": "O", "count": 6, "mean_charge": -1.18, "in_the_perfect_crystal": -1.19}]}}}, "second_code": {"method": "Our DFT code repeated the stable states in r²SCAN as single points on VASP's structures and spins, with its own PAW files and its own energies of the elements. It then searched each for a lower electronic state, with the spin free and the atoms held. The structures, the band edges, any change in a larger supercell and any hydrogen-like estimate are taken from the first calculation, so those aren't checked.", "levels_above_valence_band": {"(+2/+1)": {"VASP_eV": 1.15, "dft_eV": 1.14, "difference_as_percent_of_the_gap": -0.4}, "(+1/0)": {"VASP_eV": 1.57, "dft_eV": 1.56, "difference_as_percent_of_the_gap": -0.2}, "(0/−1)": {"VASP_eV": 2.1, "dft_eV": 2.08, "difference_as_percent_of_the_gap": -0.5}}, "search_by_charge": {"+3": "It found no state more than 0.05 eV lower.", "+2": "It found no state more than 0.05 eV lower.", "+1": "It found no state more than 0.05 eV lower.", "0": "It found no state more than 0.05 eV lower.", "−1": "It found no state more than 0.05 eV lower."}}, "g0w0": {"method": "Our DFT code ran G₀W₀ from r²SCAN, without spin–orbit coupling, on the host's own cell, with a k-mesh of 4×4×4, and on the defect's closed shells, with the supercell's 72 sites and one k-point. A closed shell's quasiparticle gives the level with the atoms held, and our own code corrects that for the cell's size, taking its charge as a point. VASP's energy of the relaxation that follows is added where an electron leaves, and subtracted where one arrives. A level that takes several electrons at once is the mean of its steps. These levels weren't converged in the cell's size or checked against measurements, and a d or f level can depend strongly on the functional from which G₀W₀ starts.", "host's_gap_eV": 3.52, "levels": {"(+2/+1)": {"r²SCAN's_level_as_percent_of_HSE06's_gap": 32, "G₀W₀'s_level_above_its_valence_band_eV": 0.97, "as_percent_of_its_gap": 28, "steps": [{"from_charge": 2, "to_charge": 1, "G₀W₀'s_level_with_the_atoms_held_eV": 1.84, "r²SCAN's_relaxation_energy_eV": 0.84, "change_in_a_larger_supercell_eV": -0.02}]}}}}, "HSE06": {"method": {"name": "HSE06 supercell at one k-point, with the atoms relaxed from where r²SCAN left them after a search in PBEsol, and also from where the other hybrid did, and corrected for its size, with r²SCAN's changes of energy in a larger supercell of 144 atoms", "program": "Our DFT code, after the semilocal runs in VASP 6.6.1, with our own scripts for the search, the relaxations and the size correction", "known_error": "As it's run here, against 45 measured levels of 3d metals on a site (19 in Si or Ge), this method was 0.18 eV off on average, or 16% of the gap (101% at worst), where guessing mid-gap is 24% off. Any that it didn't find in the gap (7) count as at its edge. That missed our pass mark, since it often mistook the change from one guest to another. As it's run here, 30 levels of 3d metals were 0.18 eV from measured ones on average, or 21% of their mean depth. Any that it didn't find in the gap (5) count as at its edge. The tests of the method as it's run here weren't blind: the calculation, and our rules for which values count, were refined after results on those cases had been seen, though nothing was fitted to them."}, "values": {"host_band_gap_eV": 3.67, "stable_charges": null, "transition_levels": [{"charges": "+1/0", "above_valence_band_eV": 1.2, "below_conduction_band_eV": 2.47}, {"charges": "0/-1", "above_valence_band_eV": 1.81, "below_conduction_band_eV": 1.87}]}}, "DD-RSH-CAM": {"method": {"name": "DD-RSH-CAM supercell at one k-point, with the atoms relaxed from where r²SCAN left them after a search in PBEsol, and also from where the other hybrid did, and corrected for its size, with r²SCAN's changes of energy in a larger supercell of 144 atoms", "program": "Our DFT code, after the semilocal runs in VASP 6.6.1, with our own scripts for the search, the relaxations and the size correction", "known_error": "As it's run here, against 42 measured levels of 3d metals on a site (19 in Si or Ge), this method was 0.23 eV off on average, or 19% of the gap (89% at worst), where guessing mid-gap is 24% off. Any that it didn't find in the gap (7) count as at its edge. That missed our pass mark, since it often mistook the change from one guest to another. It gave no value for 3 more. As it's run here, 27 levels of 3d metals were 0.44 eV from measured ones on average, or 51% of their mean depth. We count that as a miss. Any that it didn't find in the gap (7) count as at its edge. It gave no value for 3 more, which may be the harder ones. The tests of the method as it's run here weren't blind: the calculation, and our rules for which values count, were refined after results on those cases had been seen, though nothing was fitted to them."}, "values": {"host_band_gap_eV": 4.66, "stable_charges": null, "transition_levels": [{"charges": "+1/0", "above_valence_band_eV": 1.46, "below_conduction_band_eV": 3.2}, {"charges": "0/-1", "above_valence_band_eV": 1.62, "below_conduction_band_eV": 3.04}]}}}, "explaining_quantities": {"about": "These are for the first supercell, and the charges that came out stable, except those whose energy is only an estimate. Each functional relaxes from the last one's structure, and stops once it's predicted to gain under 8 meV more (16 in r²SCAN, after its first step), so distances may be a few hundredths of an Å off its own minimum, or still the last one's. One k-point can split bonds that should be equal, by as much as 6% for a soft centre in a narrow gap, and so a splitting of that size doesn't show a real distortion. A guest's move off its site may be false too. Orbitals are Kohn–Sham ones at the supercell's one k-point, which misses the band edges, and count from that functional's own valence-band top with no correction for the cell's charge, so they aren't transition levels. The nearest atoms needn't all be bonded.", "host_band_edges_on_r²SCAN's_structure_with_the_mean_potentials_aligned": {"r²SCAN": {"valence_band_top_eV": 0.0, "conduction_band_bottom_eV": 2.51}, "HSE06": {"valence_band_top_eV": -0.63, "conduction_band_bottom_eV": 3.0}}, "host_static_permittivity_in_r²SCAN_principal_values": [27.2, 58.1, 58.1], "r²SCAN": {"moments_and_shares": "within VASP's atomic spheres", "nearest_atoms_of_the_replaced_atom_Å": {"O": [1.93, 1.93, 1.93, 1.93, 1.99, 1.99]}, "by_charge": {"+3": {"is_settled": false, "nearest_atoms_Å": {"O": [1.64, 1.72, 1.81, 1.86, 1.86, 2.07]}, "guest_off_its_site_Å": 0.22, "largest_move_of_a_host_atom_Å": 0.22, "the_cell's_moment_μB": 1, "moment_on_the_guest_μB": -0.03, "highest_filled_orbital": {"eV": -0.11, "percent_on_the_guest": 0}, "lowest_empty_orbital": {"eV": 0.83, "percent_on_the_guest": 0}}, "+2": {"nearest_atoms_Å": {"O": [1.79, 1.79, 1.8, 1.8, 1.88, 1.88]}, "guest_off_its_site_Å": 0.01, "largest_move_of_a_host_atom_Å": 0.14, "the_cell's_moment_μB": 0, "highest_filled_orbital": {"eV": -0.08, "percent_on_the_guest": 0}, "lowest_empty_orbital": {"eV": 1.27, "percent_on_the_guest": 67}}, "+1": {"no_atom_moved_in_this_functional": true, "nearest_atoms_Å": {"O": [1.77, 1.8, 1.81, 1.89, 1.91, 2.07]}, "guest_off_its_site_Å": 0.1, "largest_move_of_a_host_atom_Å": 0.17, "the_cell's_moment_μB": 1, "moment_on_the_guest_μB": 1.09, "highest_filled_orbital": {"eV": 0.25, "percent_on_the_guest": 57}, "lowest_empty_orbital": {"eV": 1.31, "percent_on_the_guest": 65}}, "0": {"no_atom_moved_in_this_functional": true, "nearest_atoms_Å": {"O": [1.79, 1.88, 1.88, 1.93, 1.93, 2.04]}, "guest_off_its_site_Å": 0.09, "largest_move_of_a_host_atom_Å": 0.1, "the_cell's_moment_μB": 2, "moment_on_the_guest_μB": 1.84, "highest_filled_orbital": {"eV": 0.76, "percent_on_the_guest": 62}, "lowest_empty_orbital": {"eV": 1.78, "percent_on_the_guest": 69}}, "-1": {"nearest_atoms_Å": {"O": [1.95, 1.95, 1.95, 1.95, 1.98, 1.98]}, "guest_off_its_site_Å": 0.0, "largest_move_of_a_host_atom_Å": 0.04, "the_cell's_moment_μB": 3, "moment_on_the_guest_μB": 2.56, "highest_filled_orbital": {"eV": 1.28, "percent_on_the_guest": 74}, "lowest_empty_orbital": {"eV": 2.96, "percent_on_the_guest": 0}}}}, "HSE06": {"moments_and_shares": "Hirshfeld's and Voronoi's, in our DFT code", "nearest_atoms_of_the_replaced_atom_Å": {"O": [1.94, 1.94, 1.93, 1.93, 1.98, 1.98]}, "by_charge": {"+3": {"is_settled": false, "nearest_atoms_Å": {"O": [1.6, 1.69, 1.77, 1.87, 1.89, 2.14]}, "guest_off_its_site_Å": 0.25, "largest_move_of_a_host_atom_Å": 0.27, "the_cell's_moment_μB": 1, "moment_on_the_guest_μB": -0.01, "highest_filled_orbital": {"eV": -0.1, "percent_on_the_guest": 0}, "lowest_empty_orbital": {"eV": 2.44, "percent_on_the_guest": 7}}, "+1": {"is_settled": false, "nearest_atoms_Å": {"O": [1.64, 1.76, 1.89, 1.89, 1.92, 2.12]}, "guest_off_its_site_Å": 0.14, "largest_move_of_a_host_atom_Å": 0.27, "the_cell's_moment_μB": 1, "moment_on_the_guest_μB": 1.1, "highest_filled_orbital": {"eV": -0.06, "percent_on_the_guest": 1}, "lowest_empty_orbital": {"eV": 2.74, "percent_on_the_guest": 57}}, "0": {"is_settled": false, "nearest_atoms_Å": {"O": [1.78, 1.89, 1.89, 1.95, 1.95, 2.04]}, "guest_off_its_site_Å": 0.09, "largest_move_of_a_host_atom_Å": 0.11, "the_cell's_moment_μB": 2, "moment_on_the_guest_μB": 1.92, "highest_filled_orbital": {"eV": 0.08, "percent_on_the_guest": 34}, "lowest_empty_orbital": {"eV": 3.04, "percent_on_the_guest": 65}}, "-1": {"is_settled": false, "nearest_atoms_Å": {"O": [1.97, 1.97, 1.97, 1.97, 1.99, 1.99]}, "guest_off_its_site_Å": 0.01, "largest_move_of_a_host_atom_Å": 0.05, "the_cell's_moment_μB": 3, "moment_on_the_guest_μB": 2.71, "highest_filled_orbital": {"eV": 0.62, "percent_on_the_guest": 56}, "lowest_empty_orbital": {"eV": 4.16, "percent_on_the_guest": 0}}}}, "DD-RSH-CAM": {"moments_and_shares": "Hirshfeld's and Voronoi's, in our DFT code", "nearest_atoms_of_the_replaced_atom_Å": {"O": [1.94, 1.94, 1.94, 1.94, 1.96, 1.96]}, "by_charge": {"+3": {"is_settled": false, "nearest_atoms_Å": {"O": [1.7, 1.82, 1.84, 1.9, 1.92, 2.33]}, "guest_off_its_site_Å": 0.25, "largest_move_of_a_host_atom_Å": 0.23, "the_cell's_moment_μB": 1, "moment_on_the_guest_μB": -1.97, "highest_filled_orbital": {"eV": -0.13, "percent_on_the_guest": 1}, "lowest_empty_orbital": {"eV": 3.05, "percent_on_the_guest": 3}}, "+1": {"is_settled": false, "nearest_atoms_Å": {"O": [1.75, 1.82, 1.9, 1.94, 1.95, 2.07]}, "guest_off_its_site_Å": 0.17, "largest_move_of_a_host_atom_Å": 0.27, "the_cell's_moment_μB": 1, "moment_on_the_guest_μB": 1.99, "highest_filled_orbital": {"eV": -0.08, "percent_on_the_guest": 1}, "lowest_empty_orbital": {"eV": 3.61, "percent_on_the_guest": 3}}, "0": {"is_settled": false, "nearest_atoms_Å": {"O": [1.77, 1.89, 1.9, 1.95, 1.96, 2.02]}, "guest_off_its_site_Å": 0.07, "largest_move_of_a_host_atom_Å": 0.12, "the_cell's_moment_μB": 2, "moment_on_the_guest_μB": 2.01, "highest_filled_orbital": {"eV": -0.08, "percent_on_the_guest": 0}, "lowest_empty_orbital": {"eV": 3.9, "percent_on_the_guest": 66}}, "-1": {"is_settled": false, "nearest_atoms_Å": {"O": [1.98, 1.98, 1.98, 1.98, 1.99, 1.99]}, "guest_off_its_site_Å": 0.0, "largest_move_of_a_host_atom_Å": 0.05, "the_cell's_moment_μB": 3, "moment_on_the_guest_μB": 2.77, "highest_filled_orbital": {"eV": -0.01, "percent_on_the_guest": 11}, "lowest_empty_orbital": {"eV": 5.15, "percent_on_the_guest": 0}}}}}, "structure": {"host": {"relaxed_in": "r²SCAN", "relaxed_by": "our DFT code", "origin_choice": 2, "cell": {"a": 3.778, "c": 9.58}, "sites": [["Ti", "4a", 0, 0.75, 0.125], ["O", "8e", 0, 0.25, 0.0823]], "starting_structure": "a measured one from the Crystallography Open Database"}, "defect_in_r²SCAN": {"supercell_vectors_Å": [[0.0, 0.0, 9.58], [-7.555, 7.555, 0.0], [-9.444, -1.889, 4.79]], "the_16_nearest_atoms_from_the_guest_by_charge_Å": {"+3, not settled": [["O", -1.62, 0.08, 0.21], ["O", 0.24, -1.68, -0.27], ["O", 0.18, 0.08, 1.8], ["O", 0.27, 1.81, -0.33], ["O", 0.22, 0.03, -1.85], ["O", 2.05, 0.07, 0.27], ["Ti", -1.72, 0.07, 2.5], ["Ti", 0.24, -1.84, -2.44], ["Ti", 0.2, 1.96, -2.38], ["Ti", 2.14, 0.05, 2.42], ["O", -1.68, -1.8, -2.78], ["O", -1.6, -1.84, 2.81], ["Ti", -3.73, 0.06, -0.04], ["O", -1.68, 1.88, -2.77], ["O", -1.63, 1.94, 2.82], ["Ti", 0.21, -3.82, 0.05]], "+2": [["O", 0.0, 1.75, -0.36], ["O", 1.75, -0.01, 0.36], ["O", -1.76, 0.0, 0.36], ["O", -0.01, -1.77, -0.36], ["O", 0.0, 0.0, -1.88], ["O", 0.0, -0.02, 1.88], ["Ti", -0.01, 1.89, -2.42], ["Ti", 1.9, -0.02, 2.42], ["Ti", 0.0, -1.91, -2.41], ["Ti", -1.91, -0.01, 2.41], ["Ti", -0.01, 3.81, 0.03], ["Ti", 3.81, -0.01, -0.03], ["Ti", -3.81, 0.0, -0.03], ["Ti", 0.0, -3.81, 0.03], ["O", -1.89, 1.84, -2.8], ["O", -1.85, 1.87, 2.8]], "+1": [["O", -0.01, 1.73, -0.41], ["O", -0.01, -0.02, 1.8], ["O", -0.01, -1.76, -0.43], ["O", 1.86, -0.02, 0.3], ["O", -1.89, -0.02, 0.3], ["O", -0.01, -0.01, -2.07], ["Ti", 1.95, -0.01, 2.3], ["Ti", -1.96, -0.02, 2.29], ["Ti", -0.02, 1.82, -2.52], ["Ti", 0.01, -1.85, -2.5], ["Ti", 3.77, -0.01, -0.12], ["O", -1.87, 1.86, 2.7], ["Ti", -3.77, -0.01, -0.12], ["O", 1.86, -1.89, 2.71], ["O", 1.86, 1.89, 2.71], ["Ti", -0.01, -3.8, -0.08]], "0": [["O", 0.0, -0.01, 1.79], ["O", 0.0, 1.82, -0.45], ["O", 0.0, -1.83, -0.45], ["O", 1.91, 0.0, 0.31], ["O", -1.91, 0.0, 0.31], ["O", 0.01, -0.01, -2.04], ["Ti", -1.96, -0.01, 2.29], ["Ti", 1.96, 0.0, 2.29], ["Ti", -0.01, 1.84, -2.47], ["Ti", 0.01, -1.85, -2.47], ["Ti", 0.01, 3.74, -0.08], ["Ti", 0.0, -3.74, -0.09], ["Ti", 3.76, 0.0, -0.11], ["Ti", -3.76, -0.01, -0.12], ["O", -1.86, 1.87, 2.7], ["O", 1.87, -1.88, 2.7]], "-1": [["O", 0.0, 1.91, -0.38], ["O", -1.91, 0.0, 0.38], ["O", 0.0, -1.91, -0.38], ["O", 1.91, 0.0, 0.38], ["O", 0.0, 0.0, -1.98], ["O", 0.0, 0.0, 1.98], ["Ti", 0.0, 1.86, -2.36], ["Ti", -1.87, 0.0, 2.36], ["Ti", 1.87, 0.0, 2.36], ["Ti", 0.0, -1.87, -2.36], ["Ti", 0.0, 3.74, 0.0], ["Ti", -3.74, 0.0, 0.0], ["Ti", -0.01, -3.74, 0.0], ["Ti", 3.74, 0.01, 0.0], ["O", -1.88, 1.89, 2.8], ["O", 1.89, 1.89, -2.8]]}}}, "notes": {"on all the methods": ["Charges from +3 to −1 were calculated, in a supercell of 72 atoms whose images lie 9.6 Å apart. There, at one mean-value k-point, away from Γ, VASP relaxed 78 defect structures with PBEsol, and then, with r²SCAN, the best at each charge that the defect held. A relaxation stops, often at its first step in the second functional, once it is predicted to gain under 4 meV more in the first or 8 meV in the second (16 after its first step), and that gain is counted. One that runs out of steps may have up to 50 meV left. The size correction (after Kumagai and Oba) uses a static permittivity of 27 to 58 by axis. Of the structures in PBEsol, 36 began from random distortions, at charges of +3, +2, +1, 0 and −1, and four of these came to no usable end. Where PBEsol left other forms near the best there, the lowest few were relaxed in r²SCAN too. Last, at +1, eleven in PBEsol began with two of the host's O atoms joined. That stage, with its finds carried to nearby charges, lowered the first supercell's own state by 0.80 eV at +3.", "Only the nearest neighbours are listed, so longer bonds may be left out.", "Every value leaves out spin–orbit coupling, which in r²SCAN hardly changes the host's gap.", "The host was relaxed with its symmetry kept. On a coarser k-mesh that both codes took, VASP's gap with the supercell's PAW files differs from our DFT code's in HSE06 by −0.082 eV (−2.3%), and in DD-RSH-CAM by −0.095 eV (−2.1%). The conduction-band bottom is set by our DFT code's gap, so depths below it from VASP's cells would change by as much against VASP's own.", "DD-RSH-CAM's share of exact exchange comes from the electronic permittivity in r²SCAN, and wasn't made self-consistent. Fitted to the screening in the random-phase approximation on r²SCAN's bands, its inverse range is 1.39 Å⁻¹.", "The search can still miss a lower structure. In 91 settled defects of a random sample, twelve further random starting structures at each charge that they held lowered the least energy at some Fermi level by over 0.1 eV in 11, in r²SCAN's first supercell. The median of those falls was 0.4 eV (17% of the gap), and the largest 1.9 eV. Counting unstable charges too, 27 of 424 states fell by over 0.1 eV. This record's values include no such further random structures.", "To scale any error here, 0.1 eV is 2.8% of this crystal's gap in HSE06. The tests and other runs of ours that the methods' notes cite mostly used earlier builds of the programs."], "on r²SCAN": ["Aligned by the mean electrostatic potential, HSE06's valence-band top lies 0.63 eV below r²SCAN's, and its conduction-band bottom 0.49 eV above r²SCAN's, whose gap is 2.51 eV with the supercell's settings. Unless it is said below, a deep level stays put while those edges move, so its depth changes by that edge's shift.", "With r²SCAN, VASP also relaxed the states that are stable or nearly so in a larger supercell, of 144 atoms whose images lie 12.2 Å apart, and corrected them likewise. That changed their energies by +0.13 eV at +3, +0.05 eV at +2, +0.03 eV at +1, 0.00 eV at 0 and +0.01 eV at −1. The results include those changes, while the structures and the relaxation that follows a capture are the first cell's. Any other charge takes the change of the nearest one that was repeated. Counting from the valence-band top, the first cell alone gave (+3/+2) at 0.70 eV; (+2/+1) at 1.17 eV; (+1/0) at 1.60 eV; (0/−1) at 2.09 eV. Not all of that is settled.", "At a charge of +2, it has 6 O at 1.79 to 1.88 Å, where Ti had 6 O at 1.93 to 1.99 Å. At a charge of +1, with one unpaired electron and 78% of the atoms' spin on one Cr, it has 6 O at 1.77 to 2.07 Å, where Ti had 6 O at 1.93 to 1.99 Å. At a charge of +3, with one unpaired electron and 61% of the atoms' spin on one O, it has 6 O at 1.64 to 2.07 Å, where Ti had 6 O at 1.93 to 1.99 Å. At a charge of 0, with two unpaired electrons and 86% of the atoms' spin on one Cr, it has 6 O at 1.79 to 2.04 Å, where Ti had 6 O at 1.93 to 1.99 Å. At a charge of −1, with three unpaired electrons and 93% of the atoms' spin on one Cr, it has 6 O at 1.95 to 1.98 Å, where Ti had 6 O at 1.93 to 1.99 Å.", "Of that relaxation, 0.27 eV is the correction for the cell's size, mostly for the ions' polarisation beyond it. The motion and its forces are only those within the cell. By the forces that set off that motion, the phonons' mean energy is 79 meV, and so the Huang–Rhys factor is 9.4. That makes the band 0.57 eV wide at half its height in the cold, and 0.60 eV at 300 K. The two states' parabolas cross 0.59 eV up, which is the classical barrier to capture without light. Any error in HSE06's gap passes into these energies. Stiff modes rule the phonons' mean energy, so the Huang–Rhys factor is a lower bound. This isn't the light of a transition within Cr's own d or f shells, which wasn't calculated. In our tests of an earlier version of this method in GaN, emission peaks were 0.15 to 0.9 eV too low, or 4 to 26% of its gap.", "Where Cr has a partly filled d or f shell, its levels are less sure, since r²SCAN misplaces such a shell. The search stops at a charge of −1, though the defect may have room for more electrons. So a level may be missing, and the formation energy too high where the Fermi level is high. Runs beyond it were made, but some didn't settle or moved atoms too far out for this cell.", "At a charge of +3 the last hole lies on the host, is repelled by the defect, and is bound by less than the valence-band top moves from r²SCAN to HSE06, so that charge isn't counted. Whether a charge more positive than +2 is stable isn't known, since that turns on an energy that this method can't give.", "These numbers aren't settled, and are only for information. With the Fermi level at the valence-band top, the formation energy came out at −2.61 eV at a charge of +3. Counted from the valence-band top, the runs put the level (+3/+2) at 0.62 eV. In mid-gap the formation energy came out at 0.73 eV.", "O₂ is taken as no richer than at 1000 K and 1 bar, and all else is at 0 K. With the Fermi level less than 1.00 eV above the valence-band top, or less than 0.81 eV below the conduction-band bottom, its energy is below zero, so it would form until it had pushed the Fermi level back.", "In such a compound of Ti, HSE06's gap may be too wide as well as too narrow, and the levels' depths err with it. The edges' error also passes into the formation energies of charged states, and of those with a shallow or localised carrier.", "The chemical potentials rest on energies at 0 K in r²SCAN, by our DFT code, of the elements, the host and any competing phases, each relaxed within its symmetry and searched for lower magnetic states in small cells. Those phases were picked from lists of known and predicted crystals by earlier calculations and learned potentials' estimates, so one may have been missed. Unmeasured cells that seem to be only the host with a little of the guest weren't counted."], "on HSE06": ["Our DFT code then relaxed the perfect cell and seven of the defect's structures in HSE06, on the same lattice. The perfect cell's atoms moved by up to 0.01 Å, which gained 0.06 eV, and the defect's structures were given the same moves beforehand. The valence-band top and the gap of 3.67 eV are HSE06's by our DFT code for the crystal's own cell, whose atoms were relaxed likewise, but on a k-mesh and with its symmetry kept. That widened the gap by 0.04 eV.", "A charge of +3 isn't counted, since in r²SCAN the last carrier at +3 lies on the host, and is repelled by the defect.", "At each structure's end our DFT code searched for a lower electronic state, with the net spin free. The atoms were held in that search, so it can miss a state that is lower only once they have moved. For the states that count it found none more than 0.03 eV lower.", "At a charge of +3 the defect was also relaxed from the structure and spin that it has in DD-RSH-CAM, which gave no clearly lower state that it holds tightly. At a charge of +1 the defect was also relaxed from the structure and spin that it has in DD-RSH-CAM, which gave the state that counts, whose gain on relaxing is from there.", "With r²SCAN, VASP also relaxed the states that are stable or nearly so in a larger supercell, of 144 atoms whose images lie 12.2 Å apart, and corrected them likewise. That changed their energies by +0.13 eV at +3, +0.05 eV at +2, +0.03 eV at +1, 0.00 eV at 0 and +0.01 eV at −1. HSE06 wasn't run in that cell, and its energies at those charges are given the same changes. Any other charge takes the change of the nearest one that was repeated.", "As the Fermi level rises through the gap, the defect's charge seems to go from +3 to +1, then 0, then −1. (+3/+1) isn't settled, and came out 0.69 eV above the valence-band top and 2.98 eV below the conduction-band bottom.", "Counting from the valence-band top, the study from r²SCAN's energies, in HSE06's gap of 3.63 eV on r²SCAN's structure, has (+3/+2) at 0.62 eV; (+2/+1) at 1.15 eV; (+1/0) at 1.57 eV; (0/−1) at 2.10 eV. Not all of that study's levels are settled.", "At a charge of +3, with one unpaired electron and 80% of the atoms' spin on one O, it has 5 O at 1.60 to 1.89 Å, where Ti had 6 O at 1.94 to 1.97 Å (of which 1 O is now 2.14 Å away), and lies 0.3 Å off the site. At a charge of +1, with one unpaired electron and 80% of the atoms' spin on one Cr, it has 6 O at 1.64 to 2.12 Å, where Ti had 6 O at 1.94 to 1.97 Å. At a charge of 0, with two unpaired electrons and 89% of the atoms' spin on one Cr, it has 6 O at 1.78 to 2.04 Å, where Ti had 6 O at 1.94 to 1.97 Å. At a charge of −1, with three unpaired electrons and 90% of the atoms' spin on one Cr, it has 6 O at 1.98 Å, where Ti had 6 O at 1.94 to 1.97 Å.", "The defect's own relaxation in HSE06 gained 0.15 eV at +3, 0.11 eV at +2, 0.39 eV at +1, 0.01 eV at 0 and 0.02 eV at −1.", "Of that relaxation, 0.32 eV is the correction for the cell's size, mostly for the ions' polarisation beyond it. The motion and its forces are only those within the cell. By the forces that set off that motion, the phonons' mean energy is 84 meV, and so the Huang–Rhys factor is 13. That makes the band 0.70 eV wide at half its height in the cold, and 0.73 eV at 300 K. The two states' parabolas cross 0.15 eV up, which is the classical barrier to capture without light. Any error in HSE06's gap passes into these energies. Stiff modes rule the phonons' mean energy, so the Huang–Rhys factor is a lower bound. This isn't the light of a transition within Cr's own d or f shells, which wasn't calculated. This hybrid's light, as it's calculated here, wasn't checked against measurement.", "Where Cr has a partly filled d or f shell, its levels are less sure, since its starting structures and spins come from semilocal functionals, and a hybrid too can misplace such a shell. The search stops at a charge of −1, though the defect may have room for more electrons. So a level may be missing where the Fermi level is high. Runs beyond it were made, but some didn't settle or moved atoms too far out for this cell.", "In such a compound of Ti, HSE06's gap may be too wide as well as too narrow, and the levels' depths err with it.", "The search can miss holes that are trapped on separate anions, and the hybrid was given a further start for them only where its notes say so, on one choice of atoms. So a state with several holes may lie lower than any here, by some tenths of an eV or more, which would move or add levels on the valence band's side."], "on DD-RSH-CAM": ["Our DFT code then relaxed the perfect cell and seven of the defect's structures in DD-RSH-CAM, on the same lattice. The perfect cell's atoms moved by up to 0.02 Å, which gained 0.19 eV, and the defect's structures were given the same moves beforehand. The valence-band top and the gap of 4.66 eV are DD-RSH-CAM's by our DFT code for the crystal's own cell, whose atoms were relaxed likewise, but on a k-mesh and with its symmetry kept. That widened the gap by 0.09 eV. DD-RSH-CAM's share of exact exchange falls from 100% at short range to 17% at long range, which is the inverse of the crystal's electronic permittivity, and is half way between at 0.3 Å. Where a band edge is made of d levels whose shell isn't full, DD-RSH-CAM's gap can be far too wide: by 1 to 3 eV in the monoxides from MnO to NiO (Liu et al., 2020, J. Phys.: Condens. Matter 32, 015502). In our tests it is 0.7 eV too wide in TiO₂, whose shell is empty, and in LiCoO₂, whose cobalt has no moment, it is 6.5 eV where HSE06 gives 4.2.", "A charge of +3 isn't counted, since in r²SCAN the last carrier at +3 lies on the host, and is repelled by the defect.", "At each structure's end our DFT code searched for a lower electronic state, with the net spin free. The atoms were held in that search, so it can miss a state that is lower only once they have moved. For the states that count it found none more than 0.03 eV lower.", "At a charge of +3 the defect was also relaxed from the structure and spin that it has in HSE06, which gave no clearly lower state that it holds tightly. At a charge of +1 the defect was also relaxed from the structure and spin that it has in HSE06, which gave no clearly lower state that it holds tightly.", "With r²SCAN, VASP also relaxed the states that are stable or nearly so in a larger supercell, of 144 atoms whose images lie 12.2 Å apart, and corrected them likewise. That changed their energies by +0.13 eV at +3, +0.05 eV at +2, +0.03 eV at +1, 0.00 eV at 0 and +0.01 eV at −1. DD-RSH-CAM wasn't run in that cell, and its energies at those charges are given the same changes. Any other charge takes the change of the nearest one that was repeated.", "As the Fermi level rises through the gap, the defect's charge seems to go from +3 to +1, then 0, then −1. (+3/+1) isn't settled, and came out 1.28 eV above the valence-band top and 3.38 eV below the conduction-band bottom.", "Counting from the valence-band top, the study from r²SCAN's energies, in HSE06's gap of 3.6 eV, has (+3/+2) at 0.62 eV; (+2/+1) at 1.15 eV; (+1/0) at 1.57 eV; (0/−1) at 2.10 eV. Not all of that study's levels are settled.", "At a charge of +3, with one unpaired electron and 90% of the atoms' spin on one Cr and three O, it has 5 O at 1.70 to 1.92 Å, where Ti had 6 O at 1.94 to 1.96 Å (of which 1 O is now 2.33 Å away), and lies 0.3 Å off the site. At a charge of +1, with one unpaired electron and 91% of the atoms' spin on one Cr and one O, it has 6 O at 1.75 to 2.07 Å, where Ti had 6 O at 1.94 to 1.96 Å. At a charge of 0, with two unpaired electrons and 89% of the atoms' spin on one Cr, it has 6 O at 1.77 to 2.02 Å, where Ti had 6 O at 1.94 to 1.96 Å. At a charge of −1, with three unpaired electrons and 93% of the atoms' spin on one Cr, it has 6 O at 1.98 Å, where Ti had 6 O at 1.94 to 1.96 Å.", "The defect's own relaxation in DD-RSH-CAM gained 1.64 eV at +3, 0.21 eV at +2, 0.77 eV at +1, 0.02 eV at 0 and 0.06 eV at −1.", "Of that relaxation, 0.34 eV is the correction for the cell's size, mostly for the ions' polarisation beyond it. The motion and its forces are only those within the cell. By the forces that set off that motion, the phonons' mean energy is 88 meV, and so the Huang–Rhys factor is 14. That makes the band 0.76 eV wide at half its height in the cold, and 0.79 eV at 300 K. The two states' parabolas cross 0.72 eV up, which is the classical barrier to capture without light. Any error in DD-RSH-CAM's gap passes into these energies. Stiff modes rule the phonons' mean energy, so the Huang–Rhys factor is a lower bound. This isn't the light of a transition within Cr's own d or f shells, which wasn't calculated. This hybrid's light, as it's calculated here, wasn't checked against measurement.", "Where Cr has a partly filled d or f shell, its levels are less sure, since its starting structures and spins come from semilocal functionals, and a hybrid too can misplace such a shell. The search stops at a charge of −1, though the defect may have room for more electrons. So a level may be missing where the Fermi level is high. Runs beyond it were made, but some didn't settle or moved atoms too far out for this cell.", "The charge 0 is stable by only 0.08 eV, which is within this method's error, so it may not be stable at all.", "The search can miss holes that are trapped on separate anions, and the hybrid was given a further start for them only where its notes say so, on one choice of atoms. So a state with several holes may lie lower than any here, by some tenths of an eV or more, which would move or add levels on the valence band's side."]}, "run_times": ["HSE06 single point, with a search for lower states, in our DFT code, 2 runs (72 atoms): 316 to 349 s each on 8 vCPUs (AMD EPYC).", "HSE06 relaxation, with a search for lower states, in our DFT code, 8 runs (72 atoms): 170 to 4,491 s each on 8 vCPUs (AMD EPYC, Intel Xeon).", "HSE06 band edges of the host in our DFT code (6 atoms): 8 s on 16 vCPUs (AMD EPYC).", "HSE06 relaxation of the host's own cell in our DFT code (6 atoms): 70 s on 8 vCPUs (Intel Xeon).", "HSE06 band edges of the host in our DFT code (6 atoms): 18 s on 8 vCPUs (AMD EPYC).", "DD-RSH-CAM single point, with a search for lower states, in our DFT code, 2 runs (72 atoms): 396 to 1,027 s each on 8 vCPUs (AMD EPYC, Intel Xeon).", "DD-RSH-CAM relaxation, with a search for lower states, in our DFT code, 8 runs (72 atoms): 197 to 4,902 s each on 8 vCPUs (AMD EPYC, Intel Xeon).", "DD-RSH-CAM band edges of the host in our DFT code (6 atoms): 13 s on 16 vCPUs (AMD EPYC).", "DD-RSH-CAM relaxation of the host's own cell in our DFT code (6 atoms): 35 s on 8 vCPUs (AMD EPYC).", "DD-RSH-CAM band edges of the host in our DFT code (6 atoms): 32 s on 8 vCPUs (AMD EPYC).", "HSE06 single point of a reference in our DFT code, 2 runs (2 atoms): 29 to 37 s each on 8 vCPUs (AMD EPYC).", "r²SCAN single point, with a search for lower states, in our DFT code, 6 runs (72 atoms): 30 to 227 s each on 8 vCPUs (AMD EPYC, Intel Xeon).", "r²SCAN single point of a reference in our DFT code, 2 runs (2 atoms): 6 to 8 s each on 8 vCPUs (AMD EPYC).", "G₀W₀ of the host in our DFT code (6 atoms): 8 s on 16 vCPUs (AMD EPYC).", "G₀W₀ of a doped supercell in our DFT code (72 atoms): 160 s on 16 vCPUs (Intel Xeon)."]}